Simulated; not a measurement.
{"formula": "GeAs2O7", "space_group": "P-1", "property": "Seebeck coefficient against doping and temperature", "of": {"carriers": "holes"}, "method": {"name": "Boltzmann equation at a constant relaxation time, on HSE06's bands with spin–orbit coupling, as our own script fitted them to its levels and r²SCAN's", "program": "The DFT code and BoltzTraP2 26.3.1", "known_error": "In our only tests with gaps over 1 eV in r²SCAN, on three oxides and TiCoSb, whose gaps reach 2.2 eV, it fell short of all 14 measured coefficients, typically by a third."}, "notes": ["BoltzTraP2 interpolated the bands from 243 k-points that symmetry leaves distinct, and misses further points near the edges by about 1 meV.", "Each mass is that of one parabolic band with as many holes and the same conductivity or Seebeck coefficient.", "The values without an axis are for grains of all orientations side by side. In so low a symmetry the axes are the conductivity's principal ones, which are found anew at each doping and temperature.", "While one sign of carrier conducts, the coefficient depends on how the relaxation time changes with energy, and not on its length. The second set of values has scattering in proportion to the density of states, which in doped crystals missed measurements by more, nearly always falling short, and sometimes had the wrong sign.", "Doping only moves the Fermi level in the static crystal's bands, which is crude at 10²¹ per cm³. Phonon drag and polarons are left out, and whether the crystal can be so doped or so heated isn't calculated.", "The remaining notes are on the crystal's structure and ground state.", "The gap in r²SCAN is typically 20 to 30% too narrow, by our tests."], "caution": "Some of these results are doubtful; see the notes after them.", "structure": {"cell": {"a": 4.831, "b": 7.012, "c": 7.926, "alpha": 90.84, "beta": 92.68, "gamma": 104.26}, "sites": [["Ge", "1a", 0, 0, 0], ["Ge", "1h", 0.5, 0.5, 0.5], ["As", "2i", 0.0267, 0.6346, 0.2589], ["As", "2i", 0.3987, 0.7642, 0.8084], ["O", "2i", 0.1426, 0.8384, 0.1498], ["O", "2i", 0.1501, 0.3387, 0.5699], ["O", "2i", 0.1949, 0.5398, 0.8786], ["O", "2i", 0.2091, 0.9326, 0.822], ["O", "2i", 0.311, 0.2088, 0.0619], ["O", "2i", 0.3205, 0.5535, 0.2997], ["O", "2i", 0.4425, 0.7309, 0.6022]], "relaxed_in": "r²SCAN", "starting_structure": "a guess, made by putting other elements into another crystal's structure, and relaxing or resizing it with learned potentials"}, "values": {"net_doping_per_cm3": [1e+18, 1e+19, 1e+20, 1e+21], "seebeck_coefficient_microvolt_per_K": {"300 K": [707, 509, 311, 126], "600 K": [780, 581, 383, 189], "900 K": [809, 610, 412, 213]}, "seebeck_coefficient_with_scattering_by_density_of_states_microvolt_per_K": {"300 K": [664, 466, 270, 97], "600 K": [749, 550, 353, 164], "900 K": [786, 588, 390, 193]}, "seebeck_coefficient_by_axis_microvolt_per_K": {"best conducting": {"300 K": [714, 516, 320, 136], "600 K": [786, 587, 389, 194], "900 K": [812, 614, 415, 216]}, "second": {"300 K": [704, 505, 307, 114], "600 K": [774, 576, 378, 184], "900 K": [803, 604, 406, 207]}, "third": {"300 K": [668, 470, 271, 73], "600 K": [744, 546, 348, 161], "900 K": [792, 594, 396, 203]}}, "conductivity_over_relaxation_time_1e18_per_ohm_m_s": {"300 K": [0.005, 0.05, 0.49, 4.3], "600 K": [0.0039, 0.039, 0.39, 3.6], "900 K": [0.0032, 0.032, 0.32, 3.0]}, "conductivity_over_relaxation_time_by_axis_1e18_per_ohm_m_s": {"best conducting": {"300 K": [0.0096, 0.096, 0.95, 8.6], "600 K": [0.008, 0.08, 0.79, 7.5], "900 K": [0.0067, 0.067, 0.66, 6.3]}, "second": {"300 K": [0.0038, 0.038, 0.37, 3.1], "600 K": [0.0028, 0.028, 0.28, 2.5], "900 K": [0.0022, 0.022, 0.22, 2.1]}, "third": {"300 K": [0.0016, 0.016, 0.15, 0.98], "600 K": [0.00088, 0.0088, 0.086, 0.7], "900 K": [0.00064, 0.0064, 0.063, 0.56]}}, "fermi_level_below_the_valence_band_top_eV": {"300 K": [-0.16, -0.1, -0.03, 0.04], "600 K": [-0.36, -0.24, -0.12, 0.01], "900 K": [-0.59, -0.41, -0.23, -0.04]}, "conductivity_mass_in_electron_masses": {"300 K": [5.6, 5.7, 5.7, 6.6], "600 K": [7.2, 7.2, 7.3, 7.9], "900 K": [8.9, 8.9, 8.9, 9.5]}, "seebeck_mass_in_electron_masses": {"300 K": [5.2, 5.2, 5.2, 4.8], "600 K": [4.6, 4.6, 4.6, 4.4], "900 K": [3.8, 3.8, 3.8, 3.6]}, "highest_power_factor_over_relaxation_time_1e10_W_per_m_K2_s": {"300 K": 7.3, "600 K": 13, "900 K": 14}, "doping_at_that_power_factor_per_cm3": {"300 K": 5e+20, "600 K": 1e+21, "900 K": 1e+21}, "seebeck_coefficient_at_that_power_factor_microvolt_per_K": {"300 K": 172, "600 K": 189, "900 K": 213}, "gap_of_these_bands_eV": 4.75}, "ground_state": {"method": "r²SCAN", "program": "dft", "energy_above_hull_meV_per_atom": 0, "magnetic_order": "none"}, "notes_on_the_results": {"notes": ["The holes are so heavy that they may hop rather than move in bands, which the calculation assumes.", "The bands are r²SCAN's, corrected by a fit to HSE06's own levels at 40 k-points. Near the edges the fit misses a point that is left out of it by about 2 meV, on average.", "The bands have a gap of 4.75 eV, against a gap of 3.50 eV in r²SCAN with spin–orbit coupling.", "Within 0.3 eV of their top, the valence bands have maxima at the zone-boundary point k = (0, 0.5, −0.5) (one valley). Here k is in the reciprocal axes of the conventional cell. Valleys with a barrier of under 15 meV between them count as one.", "The highest power factor is sought among the dopings of 10¹⁷ to 10²¹ per cm³ that give the coefficient the carriers' own sign, and leave the Fermi level within 0.5 eV of the gap. At 600 and 900 K it is still rising at one of those limits."]}, "run_times": {"this_property": ["r²SCAN+SOC single point with band energies, 6 runs (20 atoms, 40 k-points): from 17 s (bands at 10 k-points) to 49 s (bands at 82 k-points) on 16 vCPUs, summing to 3.1 min.", "Gaussian-process model of a hybrid's correction to the bands, 3 runs: 2 s each on 4 vCPUs (Intel Xeon), summing to 6 s.", "HSE06+SOC single point with band energies, 3 runs (20 atoms, 18 k-points, light settings): from 73 s (bands at 12 k-points) to 89 s (bands at 9 k-points) on 32 vCPUs (AMD EPYC), summing to 4.1 min.", "BoltzTraP2, band interpolation and Boltzmann transport (20 atoms, 13 bands, 243 irreducible k-points): 6 s on 4 vCPUs (Intel Xeon).", "BoltzTraP2, band interpolation and search for valleys (20 atoms, 13 bands, 243 irreducible k-points): 3 s on 4 vCPUs (Intel Xeon).", "Together these used 3.0 vCPU-hours."]}}